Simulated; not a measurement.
{"formula": "C7H3N2NaO6", "space_group": "P3_121", "property": "infrared spectrum", "method": {"name": "r²SCAN+rVV10, from the harmonic vibrations at Γ and the Born charges, with the response to a field in r²SCAN", "program": "dft", "known_error": "In our tests of r²SCAN on 200 measured infrared and Raman lines of 41 crystals, half of the frequencies were within 1.6% and nine in ten within 7%, soft ones worst, but no intensity was compared with a measurement."}, "notes": ["By symmetry, the optical modes are 26A1, seen in Raman spectra alone; 30A2, seen in infrared spectra alone; and 56E, seen in both Raman and infrared spectra.", "Only a few kinds of bond are examined in naming a mode's motion, so it may also stretch others.", "The lines are at their harmonic, transverse frequencies. Stability away from Γ wasn't calculated. Intensities are areas, averaged over directions and for a mole of the formula as it's written. A relative one has the largest as 100, and is null where symmetry forbids the line. Brackets give the direction of the field that is absorbed. Only the main shares of the kinetic energy are given.", "Harmonic stretches of bonds to H lie several per cent above the real ones.", "The remaining notes are on the crystal's structure and ground state.", "The gap in r²SCAN+rVV10 is typically 20 to 30% too narrow, by our tests."], "caution": "Some of these results are doubtful; see the notes after them.", "structure": {"cell": {"a": 10.642, "c": 6.269}, "sites": [["Na", "3a", 0.1285, 0, "1/3"], ["C", "3b", 0.2, 0, "5/6"], ["C", "3b", 0.3421, 0, "5/6"], ["C", "3b", 0.6066, 0, "5/6"], ["C", "6c", 0.0723, 0.574, 0.3212], ["C", "6c", 0.0732, 0.4443, 0.325], ["O", "6c", 0.0667, 0.1801, 0.316], ["O", "6c", 0.1664, 0.8034, 0.4636], ["O", "6c", 0.1914, 0.6442, 0.6445], ["N", "6c", 0.1491, 0.6813, 0.4882], ["H", "3b", 0.708, 0, "5/6"], ["H", "6c", 0.1307, 0.4228, 0.4488]], "relaxed_in": "r²SCAN+rVV10", "starting_structure": "a measured one from the Crystallography Open Database"}, "values": {"infrared_active_lines": 86, "strongest_line_cm-1": 1641, "its_intensity_km_per_mol": 597, "total_intensity_km_per_mol": 5386, "highest_polar_longitudinal_frequency_cm-1": 3246, "lines": [{"frequency_cm-1": 45, "symmetry": "A2 (∥ c)", "relative_intensity": 0, "raman_active": false, "kinetic_energy": "O 56%, C 19%", "motion": "turns C₇H₃O₆N₂ groups"}, {"frequency_cm-1": 47, "symmetry": "E (⊥ c)", "relative_intensity": 0, "raman_active": true, "kinetic_energy": "O 70%, N 17%", "motion": "turns C₇H₃O₆N₂ groups"}, {"frequency_cm-1": 49, "symmetry": "A1", "relative_intensity": null, "raman_active": true, "kinetic_energy": "O 74%, N 19%", "motion": "turns C₇H₃O₆N₂ groups"}, {"frequency_cm-1": 55, "symmetry": "E (⊥ c)", "relative_intensity": 0, "raman_active": true, "kinetic_energy": "O 64%, C 16%"}, {"frequency_cm-1": 68, "symmetry": "E (⊥ c)", "relative_intensity": 0, "raman_active": true, "kinetic_energy": "O 62%, C 16%, N 16%", "motion": "turns C₇H₃O₆N₂ groups"}, {"frequency_cm-1": 69, "symmetry": "A2 (∥ c)", "relative_intensity": 0, "raman_active": false, "kinetic_energy": "O 80%"}, {"frequency_cm-1": 87, "symmetry": "E (⊥ c)", "relative_intensity": 0, "raman_active": true, "kinetic_energy": "O 58%, C 22%, Na 15%"}, {"frequency_cm-1": 88, "symmetry": "A1", "relative_intensity": null, "raman_active": true, "kinetic_energy": "O 69%, C 19%", "motion": "shifts C₇H₃O₆N₂ groups"}, {"frequency_cm-1": 90, "symmetry": "E (⊥ c)", "relative_intensity": 0, "raman_active": true, "kinetic_energy": "O 69%, C 22%"}, {"frequency_cm-1": 94, "symmetry": "A2 (∥ c)", "relative_intensity": 0, "raman_active": false, "kinetic_energy": "O 69%, C 25%", "motion": "turns C₇H₃O₆N₂ groups"}, {"frequency_cm-1": 97, "symmetry": "E (⊥ c)", "relative_intensity": 0, "raman_active": true, "kinetic_energy": "O 81%", "motion": "bends C₇H₃O₆N₂ groups"}, {"frequency_cm-1": 109, "symmetry": "A1", "relative_intensity": null, "raman_active": true, "kinetic_energy": "O 71%, C 17%", "motion": "bends C₇H₃O₆N₂ groups"}, {"frequency_cm-1": 111, "symmetry": "A2 (∥ c)", "relative_intensity": 0, "raman_active": false, "kinetic_energy": "O 70%"}, {"frequency_cm-1": 113, "symmetry": "E (⊥ c)", "relative_intensity": 0, "raman_active": true, "kinetic_energy": "C 48%, O 46%", "motion": "bends C₇H₃O₆N₂ groups"}, {"frequency_cm-1": 127, "symmetry": "A2 (∥ c)", "relative_intensity": 2, "raman_active": false, "kinetic_energy": "C 72%, O 25%", "motion": "bends C₇H₃O₆N₂ groups"}, {"frequency_cm-1": 140, "symmetry": "E (⊥ c)", "relative_intensity": 1, "raman_active": true, "kinetic_energy": "O 48%, Na 27%, C 21%", "motion": "bends C₇H₃O₆N₂ groups"}, {"frequency_cm-1": 160, "symmetry": "A2 (∥ c)", "relative_intensity": 0, "raman_active": false, "kinetic_energy": "O 64%, Na 21%", "motion": "bends C₇H₃O₆N₂ groups"}, {"frequency_cm-1": 163, "symmetry": "E (⊥ c)", "relative_intensity": 7, "raman_active": true, "kinetic_energy": "O 64%, C 22%", "motion": "bends C₇H₃O₆N₂ groups"}, {"frequency_cm-1": 171, "symmetry": "A1", "relative_intensity": null, "raman_active": true, "kinetic_energy": "O 68%, Na 19%", "motion": "bends C₇H₃O₆N₂ groups"}, {"frequency_cm-1": 174, "symmetry": "E (⊥ c)", "relative_intensity": 10, "raman_active": true, "kinetic_energy": "O 69%, Na 20%", "motion": "bends C₇H₃O₆N₂ groups"}, {"frequency_cm-1": 175, "symmetry": "A2 (∥ c)", "relative_intensity": 0, "raman_active": false, "kinetic_energy": "Na 78%"}, {"frequency_cm-1": 184, "symmetry": "A1", "relative_intensity": null, "raman_active": true, "kinetic_energy": "O 76%, C 17%", "motion": "bends C₇H₃O₆N₂ groups"}, {"frequency_cm-1": 187, "symmetry": "E (⊥ c)", "relative_intensity": 4, "raman_active": true, "kinetic_energy": "O 67%, C 22%", "motion": "bends C₇H₃O₆N₂ groups"}, {"frequency_cm-1": 194, "symmetry": "E (⊥ c)", "relative_intensity": 2, "raman_active": true, "kinetic_energy": "Na 42%, O 29%, C 24%"}, {"frequency_cm-1": 196, "symmetry": "A2 (∥ c)", "relative_intensity": 1, "raman_active": false, "kinetic_energy": "C 64%, O 18%", "motion": "bends C₇H₃O₆N₂ groups"}, {"frequency_cm-1": 206, "symmetry": "E (⊥ c)", "relative_intensity": 0, "raman_active": true, "kinetic_energy": "C 46%, O 24%, Na 20%", "motion": "bends C₇H₃O₆N₂ groups"}, {"frequency_cm-1": 207, "symmetry": "A1", "relative_intensity": null, "raman_active": true, "kinetic_energy": "C 63%, O 17%", "motion": "bends C₇H₃O₆N₂ groups"}, {"frequency_cm-1": 209, "symmetry": "E (⊥ c)", "relative_intensity": 6, "raman_active": true, "kinetic_energy": "C 34%, Na 34%, O 26%", "motion": "bends C₇H₃O₆N₂ groups"}, {"frequency_cm-1": 217, "symmetry": "E (⊥ c)", "relative_intensity": 8, "raman_active": true, "kinetic_energy": "O 32%, C 31%, Na 31%", "motion": "bends C₇H₃O₆N₂ groups"}, {"frequency_cm-1": 225, "symmetry": "A1", "relative_intensity": null, "raman_active": true, "kinetic_energy": "Na 62%, O 34%"}, {"frequency_cm-1": 274, "symmetry": "A2 (∥ c)", "relative_intensity": 13, "raman_active": false, "kinetic_energy": "Na 57%, O 35%"}, {"frequency_cm-1": 282, "symmetry": "E (⊥ c)", "relative_intensity": 1, "raman_active": true, "kinetic_energy": "Na 62%, O 32%"}, {"frequency_cm-1": 331, "symmetry": "A2 (∥ c)", "relative_intensity": 0, "raman_active": false, "kinetic_energy": "O 62%, C 28%", "motion": "bends C₇H₃O₆N₂ groups"}, {"frequency_cm-1": 333, "symmetry": "E (⊥ c)", "relative_intensity": 0, "raman_active": true, "kinetic_energy": "O 61%, C 29%", "motion": "bends C₇H₃O₆N₂ groups"}, {"frequency_cm-1": 352, "symmetry": "E (⊥ c)", "relative_intensity": 1, "raman_active": true, "kinetic_energy": "O 73%, N 17%", "motion": "bends C₇H₃O₆N₂ groups"}, {"frequency_cm-1": 353, "symmetry": "A1", "relative_intensity": null, "raman_active": true, "kinetic_energy": "O 73%, N 17%", "motion": "bends C₇H₃O₆N₂ groups"}, {"frequency_cm-1": 384, "symmetry": "E (⊥ c)", "relative_intensity": 6, "raman_active": true, "kinetic_energy": "O 63%, C 27%", "motion": "bends C₇H₃O₆N₂ groups"}, {"frequency_cm-1": 385, "symmetry": "A1", "relative_intensity": null, "raman_active": true, "kinetic_energy": "O 64%, C 27%", "motion": "bends C₇H₃O₆N₂ groups"}, {"frequency_cm-1": 389, "symmetry": "A2 (∥ c)", "relative_intensity": 0, "raman_active": false, "kinetic_energy": "O 57%, C 28%", "motion": "bends C₇H₃O₆N₂ groups"}, {"frequency_cm-1": 391, "symmetry": "E (⊥ c)", "relative_intensity": 0, "raman_active": true, "kinetic_energy": "O 56%, C 30%", "motion": "bends C₇H₃O₆N₂ groups"}, {"frequency_cm-1": 461, "symmetry": "A2 (∥ c)", "relative_intensity": 1, "raman_active": false, "kinetic_energy": "C 74%", "motion": "bends C₇H₃O₆N₂ groups"}, {"frequency_cm-1": 462, "symmetry": "A1", "relative_intensity": null, "raman_active": true, "kinetic_energy": "C 65%", "motion": "bends C₇H₃O₆N₂ groups"}, {"frequency_cm-1": 463, "symmetry": "E (⊥ c)", "relative_intensity": 0, "raman_active": true, "kinetic_energy": "C 65%", "motion": "bends C₇H₃O₆N₂ groups"}, {"frequency_cm-1": 465, "symmetry": "E (⊥ c)", "relative_intensity": 3, "raman_active": true, "kinetic_energy": "C 74%", "motion": "bends C₇H₃O₆N₂ groups"}, {"frequency_cm-1": 538, "symmetry": "A2 (∥ c)", "relative_intensity": 2, "raman_active": false, "kinetic_energy": "O 50%, C 42%", "motion": "bends C₇H₃O₆N₂ groups"}, {"frequency_cm-1": 540, "symmetry": "E (⊥ c)", "relative_intensity": 3, "raman_active": true, "kinetic_energy": "O 51%, C 42%", "motion": "bends C₇H₃O₆N₂ groups"}, {"frequency_cm-1": 546, "symmetry": "E (⊥ c)", "relative_intensity": 4, "raman_active": true, "kinetic_energy": "O 45%, C 39%", "motion": "bends C₇H₃O₆N₂ groups"}, {"frequency_cm-1": 547, "symmetry": "A1", "relative_intensity": null, "raman_active": true, "kinetic_energy": "O 45%, C 38%", "motion": "bends C₇H₃O₆N₂ groups"}, {"frequency_cm-1": 622, "symmetry": "A2 (∥ c)", "relative_intensity": 0, "raman_active": false, "kinetic_energy": "C 53%, O 27%", "motion": "bends C₇H₃O₆N₂ groups"}, {"frequency_cm-1": 623, "symmetry": "E (⊥ c)", "relative_intensity": 0, "raman_active": true, "kinetic_energy": "C 52%, O 28%", "motion": "bends C₇H₃O₆N₂ groups"}, {"frequency_cm-1": 650, "symmetry": "E (⊥ c)", "relative_intensity": 2, "raman_active": true, "kinetic_energy": "C 58%, H 34%", "motion": "bends C₇H₃O₆N₂ groups"}, {"frequency_cm-1": 655, "symmetry": "A2 (∥ c)", "relative_intensity": 2, "raman_active": false, "kinetic_energy": "C 60%, H 32%", "motion": "bends C₇H₃O₆N₂ groups"}, {"frequency_cm-1": 722, "symmetry": "E (⊥ c)", "relative_intensity": 21, "raman_active": true, "kinetic_energy": "C 52%, O 45%", "motion": "bends C₇H₃O₆N₂ groups"}, {"frequency_cm-1": 729, "symmetry": "A1", "relative_intensity": null, "raman_active": true, "kinetic_energy": "C 52%, O 45%", "motion": "bends C₇H₃O₆N₂ groups"}, {"frequency_cm-1": 730, "symmetry": "E (⊥ c)", "relative_intensity": 15, "raman_active": true, "kinetic_energy": "N 53%, C 19%, O 15%", "motion": "bends C₇H₃O₆N₂ groups"}, {"frequency_cm-1": 731, "symmetry": "A2 (∥ c)", "relative_intensity": 6, "raman_active": false, "kinetic_energy": "N 55%, C 17%", "motion": "bends C₇H₃O₆N₂ groups"}, {"frequency_cm-1": 743, "symmetry": "A2 (∥ c)", "relative_intensity": 11, "raman_active": false, "kinetic_energy": "C 48%, O 41%", "motion": "bends C₇H₃O₆N₂ groups"}, {"frequency_cm-1": 744, "symmetry": "E (⊥ c)", "relative_intensity": 2, "raman_active": true, "kinetic_energy": "C 47%, O 40%", "motion": "bends C₇H₃O₆N₂ groups"}, {"frequency_cm-1": 779, "symmetry": "A1", "relative_intensity": null, "raman_active": true, "kinetic_energy": "N 63%, C 22%", "motion": "bends C₇H₃O₆N₂ groups"}, {"frequency_cm-1": 780, "symmetry": "E (⊥ c)", "relative_intensity": 0, "raman_active": true, "kinetic_energy": "N 63%, C 22%", "motion": "bends C₇H₃O₆N₂ groups"}, {"frequency_cm-1": 798, "symmetry": "A2 (∥ c)", "relative_intensity": 2, "raman_active": false, "kinetic_energy": "C 71%", "motion": "bends C₇H₃O₆N₂ groups"}, {"frequency_cm-1": 801, "symmetry": "E (⊥ c)", "relative_intensity": 2, "raman_active": true, "kinetic_energy": "C 71%", "motion": "bends C₇H₃O₆N₂ groups"}, {"frequency_cm-1": 829, "symmetry": "A1", "relative_intensity": null, "raman_active": true, "kinetic_energy": "O 67%, C 18%, N 15%", "motion": "bends C₇H₃O₆N₂ groups"}, {"frequency_cm-1": 830, "symmetry": "E (⊥ c)", "relative_intensity": 0, "raman_active": true, "kinetic_energy": "O 67%, C 18%, N 15%", "motion": "bends C₇H₃O₆N₂ groups"}, {"frequency_cm-1": 902, "symmetry": "A2 (∥ c)", "relative_intensity": 2, "raman_active": false, "kinetic_energy": "H 54%, C 39%", "motion": "bends C₇H₃O₆N₂ groups"}, {"frequency_cm-1": 904, "symmetry": "E (⊥ c)", "relative_intensity": 12, "raman_active": true, "kinetic_energy": "H 53%, C 39%", "motion": "bends C₇H₃O₆N₂ groups"}, {"frequency_cm-1": 937, "symmetry": "E (⊥ c)", "relative_intensity": 1, "raman_active": true, "kinetic_energy": "C 51%, O 39%"}, {"frequency_cm-1": 938, "symmetry": "A1", "relative_intensity": null, "raman_active": true, "kinetic_energy": "C 51%, O 39%"}, {"frequency_cm-1": 939, "symmetry": "E (⊥ c)", "relative_intensity": 3, "raman_active": true, "kinetic_energy": "C 40%, O 39%, N 17%", "motion": "stretches C–N"}, {"frequency_cm-1": 940, "symmetry": "A2 (∥ c)", "relative_intensity": 4, "raman_active": false, "kinetic_energy": "O 41%, C 39%, N 17%", "motion": "stretches C–N"}, {"frequency_cm-1": 952, "symmetry": "A2 (∥ c)", "relative_intensity": 4, "raman_active": false, "kinetic_energy": "H 52%, C 45%", "motion": "bends C₇H₃O₆N₂ groups"}, {"frequency_cm-1": 952, "symmetry": "E (⊥ c)", "relative_intensity": 0, "raman_active": true, "kinetic_energy": "H 52%, C 44%", "motion": "bends C₇H₃O₆N₂ groups"}, {"frequency_cm-1": 971, "symmetry": "E (⊥ c)", "relative_intensity": 0, "raman_active": true, "kinetic_energy": "H 70%, C 29%", "motion": "bends C₇H₃O₆N₂ groups"}, {"frequency_cm-1": 972, "symmetry": "A1", "relative_intensity": null, "raman_active": true, "kinetic_energy": "H 70%, C 29%", "motion": "bends C₇H₃O₆N₂ groups"}, {"frequency_cm-1": 1020, "symmetry": "A1", "relative_intensity": null, "raman_active": true, "kinetic_energy": "C 91%"}, {"frequency_cm-1": 1021, "symmetry": "E (⊥ c)", "relative_intensity": 0, "raman_active": true, "kinetic_energy": "C 91%"}, {"frequency_cm-1": 1101, "symmetry": "A2 (∥ c)", "relative_intensity": 17, "raman_active": false, "kinetic_energy": "H 68%, C 29%", "motion": "bends C₇H₃O₆N₂ groups"}, {"frequency_cm-1": 1101, "symmetry": "E (⊥ c)", "relative_intensity": 22, "raman_active": true, "kinetic_energy": "H 70%, C 27%", "motion": "bends C₇H₃O₆N₂ groups"}, {"frequency_cm-1": 1104, "symmetry": "A1", "relative_intensity": null, "raman_active": true, "kinetic_energy": "H 70%, C 26%", "motion": "bends C₇H₃O₆N₂ groups"}, {"frequency_cm-1": 1105, "symmetry": "E (⊥ c)", "relative_intensity": 0, "raman_active": true, "kinetic_energy": "H 68%, C 28%", "motion": "bends C₇H₃O₆N₂ groups"}, {"frequency_cm-1": 1204, "symmetry": "A1", "relative_intensity": null, "raman_active": true, "kinetic_energy": "C 85%", "motion": "stretches C–C"}, {"frequency_cm-1": 1205, "symmetry": "E (⊥ c)", "relative_intensity": 2, "raman_active": true, "kinetic_energy": "C 84%", "motion": "stretches C–C"}, {"frequency_cm-1": 1245, "symmetry": "E (⊥ c)", "relative_intensity": 0, "raman_active": true, "kinetic_energy": "H 80%, C 20%", "motion": "bends C₇H₃O₆N₂ groups"}, {"frequency_cm-1": 1248, "symmetry": "A2 (∥ c)", "relative_intensity": 0, "raman_active": false, "kinetic_energy": "H 80%, C 19%", "motion": "bends C₇H₃O₆N₂ groups"}, {"frequency_cm-1": 1340, "symmetry": "E (⊥ c)", "relative_intensity": 92, "raman_active": true, "kinetic_energy": "N 51%, O 46%", "motion": "stretches N–O symmetrically"}, {"frequency_cm-1": 1346, "symmetry": "A2 (∥ c)", "relative_intensity": 88, "raman_active": false, "kinetic_energy": "N 51%, O 45%", "motion": "stretches N–O symmetrically"}, {"frequency_cm-1": 1357, "symmetry": "A1", "relative_intensity": null, "raman_active": true, "kinetic_energy": "N 50%, O 46%", "motion": "stretches N–O symmetrically"}, {"frequency_cm-1": 1363, "symmetry": "E (⊥ c)", "relative_intensity": 75, "raman_active": true, "kinetic_energy": "O 46%, N 46%", "motion": "stretches N–O symmetrically"}, {"frequency_cm-1": 1400, "symmetry": "E (⊥ c)", "relative_intensity": 64, "raman_active": true, "kinetic_energy": "C 52%, O 39%", "motion": "stretches C–O symmetrically"}, {"frequency_cm-1": 1407, "symmetry": "A1", "relative_intensity": null, "raman_active": true, "kinetic_energy": "C 57%, O 39%", "motion": "stretches C–O symmetrically"}, {"frequency_cm-1": 1412, "symmetry": "E (⊥ c)", "relative_intensity": 0, "raman_active": true, "kinetic_energy": "C 95%", "motion": "stretches C–C antisymmetrically"}, {"frequency_cm-1": 1413, "symmetry": "A2 (∥ c)", "relative_intensity": 1, "raman_active": false, "kinetic_energy": "C 95%", "motion": "stretches C–C antisymmetrically"}, {"frequency_cm-1": 1445, "symmetry": "E (⊥ c)", "relative_intensity": 0, "raman_active": true, "kinetic_energy": "C 72%, H 21%", "motion": "stretches C–C"}, {"frequency_cm-1": 1447, "symmetry": "A2 (∥ c)", "relative_intensity": 1, "raman_active": false, "kinetic_energy": "C 74%, H 21%", "motion": "stretches C–C"}, {"frequency_cm-1": 1470, "symmetry": "E (⊥ c)", "relative_intensity": 13, "raman_active": true, "kinetic_energy": "C 74%, H 16%", "motion": "stretches C–C"}, {"frequency_cm-1": 1470, "symmetry": "A1", "relative_intensity": null, "raman_active": true, "kinetic_energy": "C 73%, H 17%", "motion": "stretches C–C"}, {"frequency_cm-1": 1545, "symmetry": "A2 (∥ c)", "relative_intensity": 25, "raman_active": false, "kinetic_energy": "N 64%, O 30%", "motion": "stretches N–O antisymmetrically"}, {"frequency_cm-1": 1549, "symmetry": "E (⊥ c)", "relative_intensity": 9, "raman_active": true, "kinetic_energy": "N 60%, O 28%", "motion": "stretches N–O antisymmetrically"}, {"frequency_cm-1": 1555, "symmetry": "E (⊥ c)", "relative_intensity": 83, "raman_active": true, "kinetic_energy": "N 56%, O 26%, C 15%", "motion": "stretches N–O antisymmetrically"}, {"frequency_cm-1": 1557, "symmetry": "A1", "relative_intensity": null, "raman_active": true, "kinetic_energy": "N 56%, O 26%, C 16%", "motion": "stretches N–O antisymmetrically"}, {"frequency_cm-1": 1602, "symmetry": "A2 (∥ c)", "relative_intensity": 30, "raman_active": false, "kinetic_energy": "C 83%"}, {"frequency_cm-1": 1611, "symmetry": "E (⊥ c)", "relative_intensity": 6, "raman_active": true, "kinetic_energy": "C 82%", "motion": "stretches C–C"}, {"frequency_cm-1": 1641, "symmetry": "A2 (∥ c)", "relative_intensity": 100, "raman_active": false, "kinetic_energy": "C 80%, O 15%", "motion": "stretches C–O antisymmetrically"}, {"frequency_cm-1": 1643, "symmetry": "E (⊥ c)", "relative_intensity": 47, "raman_active": true, "kinetic_energy": "C 86%", "motion": "stretches C–C antisymmetrically"}, {"frequency_cm-1": 1645, "symmetry": "A1", "relative_intensity": null, "raman_active": true, "kinetic_energy": "C 86%", "motion": "stretches C–C antisymmetrically"}, {"frequency_cm-1": 1651, "symmetry": "E (⊥ c)", "relative_intensity": 20, "raman_active": true, "kinetic_energy": "C 79%, O 17%", "motion": "stretches C–O antisymmetrically"}, {"frequency_cm-1": 3216, "symmetry": "A1", "relative_intensity": null, "raman_active": true, "kinetic_energy": "H 92%", "motion": "stretches C–H"}, {"frequency_cm-1": 3216, "symmetry": "E (⊥ c)", "relative_intensity": 9, "raman_active": true, "kinetic_energy": "H 92%", "motion": "stretches C–H"}, {"frequency_cm-1": 3217, "symmetry": "A2 (∥ c)", "relative_intensity": 5, "raman_active": false, "kinetic_energy": "H 92%", "motion": "stretches C–H"}, {"frequency_cm-1": 3217, "symmetry": "E (⊥ c)", "relative_intensity": 0, "raman_active": true, "kinetic_energy": "H 92%", "motion": "stretches C–H"}, {"frequency_cm-1": 3245, "symmetry": "E (⊥ c)", "relative_intensity": 22, "raman_active": true, "kinetic_energy": "H 92%", "motion": "stretches C–H"}, {"frequency_cm-1": 3246, "symmetry": "A1", "relative_intensity": null, "raman_active": true, "kinetic_energy": "H 92%", "motion": "stretches C–H"}]}, "ground_state": {"method": "r²SCAN+rVV10", "program": "dft", "energy_above_hull_meV_per_atom": 509, "magnetic_order": "none"}, "notes_on_the_results": {"notes": ["The second strongest line, at 1340 cm⁻¹, is 92% as strong as the strongest, so a small error could make them change places.", "The Born charges, as means over directions and each element's atoms, are 1.31 for Na, 0.18 for C, −1.09 for O, 1.63 for N and 0.24 for H. A line's dipole needn't follow from the mean Born charges, since their principal values run from −0.71 to 2.63 for C, from −2.42 to −0.28 for O and from 0.29 to 2.71 for N."]}, "run_times": {"this_property": ["r²SCAN+rVV10 finite-difference Γ-point phonons with their ground state (57 atoms, 36 k-points): 21 min on 16 vCPUs (Intel Xeon).", "r²SCAN DFPT permittivity and Born charges with their ground state (57 atoms, 36 k-points, further k-points of its own for the field's response): 30 s on 16 vCPUs (Intel Xeon).", "Together these used 5.7 vCPU-hours."]}}